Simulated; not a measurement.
{"formula": "C14H18Cl2N2Pt", "space_group": "P2_1/c", "property": "relaxed structure and formation energy", "method": {"name": "r²SCAN+rVV10", "program": "dft", "known_error": "On molecular and organic crystals with hydrogen in our tests, none with a Hubbard U, it put 14 formation energies 0.1 eV per atom below their measured enthalpies, and made volumes 5% too small, on average. Its competing phases and elements may have used any of our builds. Put on one zero, their energies agreed within 0.13 meV per atom in nine of ten, but about one magnetic run in fifty ended in another state."}, "notes": ["The values with spin–orbit coupling rest on a further run, with no atom moved. All the others leave it out.", "The hull is built from a list of measured and predicted phases of these elements, in the same method. Most of those were relaxed by a learned potential and then loosely by DFT, which in a few left the potential's cell as it was.", "In our tests the cohesive energies of 22 transition metals missed by 0.4 eV per atom on average, and a compound carries its elements' errors in proportion.", "The formation energy leaves out zero-point energy, which matters with so much hydrogen.", "The cohesive energy is relative to free atoms, and not to free molecules.", "An organic compound can lie far above the hull and still keep, since its bonds change only over high barriers.", "The groups are judged by their atoms' distances, and leave out bonds to metals.", "A label such as H1 counts that element's sites, in the structure's order.", "The formation energy is relative to N₂ molecules, H₂ molecules, fcc Pt, graphite and Cl₂ molecules.", "Our list of phases has no other structure of this formula, so none was compared.", "In a crystal of molecules, the gap in r²SCAN+rVV10 was typically 35 to 45% narrower than by G₀W₀ in our tests.", "With spin–orbit coupling a gap in r²SCAN+rVV10 is usually too narrow, so it needn't be nearer the real one than the gap without."], "structure": {"cell": {"a": 7.711, "b": 7.135, "c": 14.576, "beta": 115.51}, "sites": [["N", "4e", 0.1247, 0.0739, 0.1482], ["H", "4e", 0.0662, 0.6842, 0.6923], ["H", "4e", 0.1941, 0.1606, 0.618], ["H", "4e", 0.2032, 0.6019, 0.8759], ["H", "4e", 0.2831, 0.1583, 0.9731], ["H", "4e", 0.2998, 0.5701, 0.3453], ["H", "4e", 0.3581, 0.5719, 0.2402], ["H", "4e", 0.3721, 0.1116, 0.5103], ["H", "4e", 0.4758, 0.5157, 0.6398], ["H", "4e", 0.4836, 0.7156, 0.5121], ["Pt", "2a", 0, 0, 0], ["C", "4e", 0.1286, 0.548, 0.7194], ["C", "4e", 0.2039, 0.2446, 0.1781], ["C", "4e", 0.2082, -0.0015, 0.3212], ["C", "4e", 0.2902, 0.1743, 0.3534], ["C", "4e", 0.289, 0.1996, 0.779], ["C", "4e", 0.3708, 0.2296, 0.4624], ["C", "4e", 0.3722, 0.0075, 0.8069], ["Cl", "4e", 0.1633, 0.719, 0.0408]], "relaxed_in": "r²SCAN+rVV10", "before_relaxation": {"source": "a measured one from the Crystallography Open Database", "space_group": "P2_1/c", "cell": {"a": 7.976, "b": 7.11, "c": 14.543, "beta": 114.63}, "sites": [["N", "4e", 0.1207, 0.0765, 0.1466], ["H", "4e", 0.0697, 0.6645, 0.6994], ["H", "4e", 0.1962, 0.1676, 0.6246], ["H", "4e", 0.2011, 0.5824, 0.8688], ["H", "4e", 0.3034, 0.1617, 0.9702], ["H", "4e", 0.3164, 0.5637, 0.3379], ["H", "4e", 0.3569, 0.5582, 0.239], ["H", "4e", 0.3653, 0.1249, 0.5006], ["H", "4e", 0.4937, 0.5219, 0.656], ["H", "4e", 0.4996, 0.7324, 0.5205], ["Pt", "2a", 0, 0, 0], ["C", "4e", 0.1238, 0.5435, 0.7186], ["C", "4e", 0.2002, 0.2464, 0.1755], ["C", "4e", 0.2035, 0.0044, 0.3197], ["C", "4e", 0.2869, 0.1776, 0.3503], ["C", "4e", 0.2872, 0.1985, 0.7757], ["C", "4e", 0.3712, 0.2318, 0.4595], ["C", "4e", 0.3743, 0.0082, 0.8014], ["Cl", "4e", 0.1648, 0.7252, 0.0388]]}}, "values": {"formation_energy_eV_per_atom": -0.164, "energy_above_hull_meV_per_atom": 152, "cohesive_energy_eV_per_atom": 4.71, "band_gap_eV": 2.99, "gap_is_direct": false, "least_direct_gap_eV": 3.02, "density_g_per_cm3": 2.2, "volume_Å3_per_atom": 9.78, "magnetic_order": "none", "formation_energy_with_spin_orbit_eV_per_atom": -0.163, "band_gap_with_spin_orbit_eV": 2.81, "least_direct_gap_with_spin_orbit_eV": 2.85, "covalent_groups_of_non_metals_per_formula_unit": {"C7H9N": 2}, "dimensions_of_bonding": 0, "is_polar": false, "nearest_neighbours_Å": {"H–C": 1.08, "N–C": 1.34, "C–C": 1.38, "N–Pt": 2.02, "Pt–Cl": 2.31}, "neighbours": {"N": "2 C at 1.34 and 1.35 Å (119° apart) and 1 Pt at 2.02 Å", "H1, H2, H3, H4, H5, H6, H7, H8 and H9": "1 C at 1.08 to 1.10 Å", "Pt": "2 N at 2.02 Å (180° apart) and 2 Cl at 2.31 Å [PtN₂Cl₂ square]", "C1 and C2": "1 H at 1.08 Å, 1 N at 1.34 to 1.35 Å and 1 C at 1.38 to 1.39 Å (N–C–C 122 to 123°)", "C3": "1 H at 1.08 Å and 2 C at 1.38 and 1.39 Å (C–C–C 120°)", "C4 and C5": "3 C at 1.39 to 1.49 Å", "C6 and C7": "3 H at 1.09 to 1.10 Å and 1 C at 1.49 Å", "Cl": "1 Pt at 2.31 Å"}, "lowest_mixture_of_other_formulas": [{"formula": "CH4", "space_group": "I-43m", "share_of_atoms": 0.338, "formation_energy_eV_per_atom": -0.258, "structure_is_from": "the Materials Project"}, {"formula": "NH4Cl", "space_group": "P-43m", "share_of_atoms": 0.324, "formation_energy_eV_per_atom": -0.706, "structure_is_from": "the Materials Project"}, {"formula": "C", "share_of_atoms": 0.311}, {"formula": "Pt", "share_of_atoms": 0.027}], "energy_above_that_mixture_meV_per_atom": 152}, "measured": ["Measured at 120 K: a = 7.976 Å, b = 7.110 Å, c = 14.543 Å and β = 114.63° (Chernyshev et al., Acta Crystallographica E, 2009; COD 2220565). The relaxed volume is 3.5% smaller. In the measured cell, the relaxed fractional coordinates put every atom but H within 0.09 Å of its measured place, and every H within 0.23 Å. A measured place of H is often rough, above all where it was found with X-rays, which hardly see H and put it too near the atom that it is bonded to."], "notes_on_the_results": {"notes": ["DFT reaches this structure both by itself and after a learned potential has taken the relaxation's first steps. No distortion of lower symmetry was looked for, except any that an order of spins or orbitals brings, so the crystal may be unstable against one.", "The strongest bonds, judged by their lengths, form separate PtC₁₄N₂H₁₈Cl₂ groups, and the shortest contact between those is H–H at 2.46 Å. Between atoms other than H it is C–C at 3.41 Å.", "No moments survive from a start with parallel spins.", "The band gap is indirect, from the zone-boundary point k = (0.5, 0.5, −0.5) to the zone-boundary point k = (0.5, 0, 0). The least direct gap lies at a point near k = (0.36, 0.47, −0.5). Here k is in the reciprocal axes of the conventional cell."]}, "run_times": {"relaxation_and_ground_state": ["The learned potential PET-MAD, first guess at the structure, which DFT may not use (74 atoms): 48 s on 4 vCPUs (AMD EPYC).", "r²SCAN+rVV10 single point, 3 runs (74 atoms): from 8 s (8 k-points) to 23 s (18 k-points, spin-polarised) on 16 vCPUs, summing to 43 s.", "r²SCAN+rVV10 relaxation, 5 runs (74 atoms): from 11 s (18 k-points, 2 steps) to 24 s (12 k-points, 12 steps) on 16 vCPUs, summing to 1.7 min.", "r²SCAN+rVV10 single point with band energies, 5 runs (74 atoms, 18 k-points): from 16 s (bands at 20 k-points) to 31 s (bands at 68 k-points) on 16 vCPUs (AMD EPYC), summing to 1.8 min.", "r²SCAN+rVV10+SOC single point with band energies, 2 runs (74 atoms, 8 k-points): 23 s (bands at 12 k-points) and 33 s (with a search for the band edges over many further k-points) on 16 vCPUs (AMD EPYC).", "Together these used 86 vCPU-minutes."]}}